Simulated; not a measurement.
{"material": "amorphous Ge₂₂Si₁₀S₆₈", "family": "chalcogenide glasses", "design": {"Ge": 22, "As": 0, "Sb": 0, "Si": 10, "Ga": 0, "chalcogens": {"S": 100}}, "nominal_atomic_percent": {"Ge": 22, "Si": 10, "S": 68.0}, "method": "A learned potential (a NEP fitted to r²SCAN-D3) cooled 16 melts of about 400 atoms from 1400 K at 0.5 K/ps in LAMMPS. The melts were cooled under 0.1 GPa, which was then released. The densities and neighbours are the potential's, at 300 K, over the 16 that stayed amorphous. The mean coordination counts an atom's neighbours, which lie within 1.18 times the sum of the covalent radii. The neighbours are counted in the same way. The rest are means over small cells, which the potential quenched faster. r²SCAN-D3 in the DFT code relaxed the atoms without spin, in a cell whose volume the potential had set, and HSE06 was run on the result. A gap lies between a cell's highest filled and lowest empty levels at Γ. The gap without tail states leaves about four orbitals per hundred atoms out of each band. The formation energy is from the elements' crystals, with no correction. The quench is many orders of magnitude faster than any real melt's, and the glass has no hydrogen or pores, so a deposited film may be denser or lighter. This composition may crystallise or unmix when it is really melted. In tests r²SCAN-D3 lowered the potential's resting cells by 20 to 75 meV/atom, so the potential's structures are approximate.", "check_against_measurements": {"summary": "This method's density was compared with 44 bulk chalcogenide glasses. It was 5% low on average and 12% low at worst, and a change between any two was off by 4.4% (root mean square). Between like glasses of one series it did no better than keeping the volume of an atom constant. The error follows the composition, for a reason that is unchecked. Ge–As–Se glasses with at most 25% Ge and at least 60% Se were 6 to 10% too light and GeS₂ 12%, while selenides with 33 to 40% Ge were within 2%, glasses with Ga within about 3%, and tellurides 0 to 5% too light. The number density is the same quantity over the known mean mass, so it has the same errors. No deposited film was compared, and nor was any gap, formation energy or coordination number.", "properties": {"density": {"bar": "met", "least_change_taken_as_resolved": "13%"}, "number density": {"bar": "met", "least_change_taken_as_resolved": "13%"}}}, "density_g_per_cm3": {"mean": 2.132, "standard_error": 0.012}, "atoms_per_nm3": {"mean": 31.632, "standard_error": 0.178}, "mean_coordination": {"mean": 2.652, "standard_error": 0.002}, "formation_energy_ev_per_atom": {"mean": -0.372, "standard_error": 0.006}, "r2scan_gap_ev": {"mean": 1.399, "standard_error": 0.25}, "r2scan_gap_without_tail_states_ev": {"mean": 2.425, "standard_error": 0.127}, "hse06_gap_ev": {"mean": 2.022, "standard_error": 0.28}, "hse06_gap_without_tail_states_ev": {"mean": 3.153, "standard_error": 0.136}, "each_glass_density_g_per_cm3": [2.154, 2.23, 2.17, 2.086, 2.099, 2.134, 2.18, 2.107, 2.11, 2.184, 2.11, 2.043, 2.184, 2.125, 2.1, 2.093], "neighbours": {"Ge": {"Ge": {"number": 0.047, "distance_angstrom": 2.748}, "Si": {"number": 0.016, "distance_angstrom": 2.698}, "S": {"number": 3.971, "distance_angstrom": 2.243}}, "Si": {"Ge": {"number": 0.036, "distance_angstrom": 2.698}, "Si": {"number": 0.022, "distance_angstrom": 2.592}, "S": {"number": 4.0, "distance_angstrom": 2.138}}, "S": {"Ge": {"number": 1.285, "distance_angstrom": 2.243}, "Si": {"number": 0.588, "distance_angstrom": 2.138}, "S": {"number": 0.125, "distance_angstrom": 2.059}}}, "small_cells": {"asked": 6, "relaxed": 6, "with_hse06": 6, "whose_relaxation_ended_early": 0, "with_crystalline_order": 0}, "run_times": ["a learned potential's quench at 0.5 K/ps in LAMMPS, 4 melts to a run, 4 runs (400 atoms): 4,484 to 4,574 s each on 4 vCPUs (Intel Xeon).", "a learned potential's quench of 6 small cells in LAMMPS (81 atoms): 156 s on 4 vCPUs (Intel Xeon).", "r²SCAN-D3 relaxation, 6 runs (79 to 81 atoms): 50 to 421 s each on 16 vCPUs (AMD EPYC, Intel Xeon).", "r²SCAN-D3 single point, 6 runs (79 to 81 atoms): 6 to 12 s each on 16 vCPUs (AMD EPYC, Intel Xeon).", "HSE06 single point, 6 runs (79 to 81 atoms): 27 to 36 s each on 16 vCPUs (AMD EPYC)."]}